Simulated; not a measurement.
{"formula": "RhIr3", "space_group": "I4/mmm", "property": "electric field gradients and quadrupole couplings", "method": {"name": "r²SCAN", "program": "dft", "known_error": "These runs use's own PAW data, which differ from the ground state's."}, "notes": ["The gradients are for atoms at rest. Vzz is the tensor's principal value of largest size. A coupling is the size of eQVzz/h, for the isotope's tabulated quadrupole moment Q (Stone, IAEA, INDC(NDS)-0833, 2021). A site's number counts its element's sites in the structure's order.", "Spin–orbit coupling is left out, which can move the gradients at and beside Ir. In our tests it moved some heavy elements' by next to nothing, and Bi's in Bi₂Se₃ by over half."], "caution": "Some of these results are doubtful; see the notes after them.", "values": {"sites": {"Rh": {"Vzz_1e21_V_per_m2": -0.15, "asymmetry": 0.0}, "Ir1": {"Vzz_1e21_V_per_m2": -1.78, "asymmetry": 0.0, "Vzz_axis": "along c", "isotope": "191Ir", "quadrupole_coupling_size_MHz": 35.1, "highest_NQR_line_MHz": 17.6}, "Ir2": {"Vzz_1e21_V_per_m2": 0.74, "asymmetry": 0.0, "Vzz_axis": "along c", "isotope": "191Ir", "quadrupole_coupling_size_MHz": 14.6, "highest_NQR_line_MHz": 7.31}}}, "structure": {"cell": {"a": 3.83, "c": 7.669}, "sites": [["Rh", "2a", 0, 0, 0], ["Ir", "2b", 0, 0, 0.5], ["Ir", "4d", 0, 0.5, 0.25]], "relaxed_in": "r²SCAN", "starting_structure": "a calculated one from the Materials Project"}, "ground_state": {"method": "r²SCAN", "program": "dft", "energy_above_hull_meV_per_atom": 2, "magnetic_order": "none"}, "notes_on_the_results": {"notes": ["At Ir2, a coarser mesh of k-points changes the gradient by 10%.", "By Löwdin's projections in the DFT code, Ir1's d orbitals hold 7.83 electrons, and dxy + dx²−y² − (dxz + dyz)/2 − dz² is +0.03, with z along the axis of Vzz; Ir2's d orbitals hold 7.85 electrons, and dxy + dx²−y² − (dxz + dyz)/2 − dz² is −0.02, with z along the axis of Vzz. These counts move charge from anions to cations, so they compare only between sites with like neighbours, and to about 0.03 electron. A positive imbalance makes Vzz more positive, but uneven p orbitals, which aren't counted, often outweigh it.", "The gradient at Ir1 and Ir2 is less sure than the known error says.", "At Rh, a coarser mesh of k-points may change the gradient by up to a quarter, or by 0.04 × 10²¹ V/m² where it is small."]}, "run_times": {"this_property": ["r²SCAN single point with electric field gradients (4 atoms, 18,000 k-points): 2.4 min on 4 vCPUs (Intel Xeon).", "r²SCAN single point with electric field gradients on a coarser k-mesh as a check (4 atoms, 6,615 k-points): 26 s on 4 vCPUs (Intel Xeon).", "r²SCAN single point (4 atoms, 3,456 k-points): 16 s on 4 vCPUs (AMD EPYC).", "Together these used 12 vCPU-minutes."]}}